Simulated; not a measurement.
{"formula": "Mg6ZnVO8", "space_group": "P4/mmm", "property": "electric field gradients and quadrupole couplings", "method": {"name": "r²SCAN+U (U = 1 eV on V)", "program": "dft", "known_error": "In our tests on 74 crystals, none a known magnet or with a U, 83 quadrupole couplings lay typically 10% from the measured ones, but small ones can be far off, and in four salts with nearly degenerate d orbitals Fe's Mössbauer splittings were mostly 1.6 to 3 times too large."}, "notes": ["The gradients are for atoms at rest. Vzz is the tensor's principal value of largest size. A coupling is the size of eQVzz/h, for the isotope's tabulated quadrupole moment Q (Stone, IAEA, INDC(NDS)-0833, 2021). A site's number counts its element's sites in the structure's order.", "The gradients are those of the magnetic state, whose order, uneven filling of the orbitals or slight distortion can give a site a gradient or an asymmetry that the structure's symmetry forbids. Where it makes a site's atoms differ, the largest is given. An NQR line leaves out the hyperfine field of that order, which would split it.", "The remaining notes are on the crystal's structure and ground state.", "In our tests on oxides, the gap in r²SCAN with a U missed measured ones by 0.5 eV on average, and was about as often too wide as too narrow.", "r²SCAN+U can choose the wrong magnetic order, or give one to a crystal that really has none."], "caution": "Some of these results are doubtful; see the notes after them.", "structure": {"cell": {"a": 4.236, "c": 8.457}, "sites": [["Mg", "1a", 0, 0, 0], ["Mg", "1c", 0.5, 0.5, 0], ["Mg", "4i", 0, 0.5, 0.2493], ["Zn", "1b", 0, 0, 0.5], ["V", "1d", 0.5, 0.5, 0.5], ["O", "2e", 0, 0.5, 0.5], ["O", "2f", 0, 0.5, 0], ["O", "2g", 0, 0, 0.2476], ["O", "2h", 0.5, 0.5, 0.2452]], "relaxed_in": "r²SCAN+U (U = 1 eV on V)", "starting_structure": "a calculated one from the Materials Project"}, "values": {"sites": {"Mg1": {"Vzz_1e21_V_per_m2": -0.093, "asymmetry": 0.0, "isotope": "25Mg", "quadrupole_coupling_size_MHz": 0.448, "highest_NQR_line_MHz": 0.134}, "Mg2": {"Vzz_1e21_V_per_m2": -0.37, "asymmetry": 0.0, "isotope": "25Mg", "quadrupole_coupling_size_MHz": 1.77, "highest_NQR_line_MHz": 0.532}, "Mg3": {"Vzz_1e21_V_per_m2": 0.016, "asymmetry": 0.67, "isotope": "25Mg", "quadrupole_coupling_size_MHz": 0.077, "highest_NQR_line_MHz": 0.022}, "Zn": {"Vzz_1e21_V_per_m2": -0.096, "asymmetry": 0.0, "isotope": "67Zn", "quadrupole_coupling_size_MHz": 0.283, "highest_NQR_line_MHz": 0.085}, "V": {"Vzz_1e21_V_per_m2": 0.65, "asymmetry": 0.0, "Vzz_axis": "along c (towards a neighbouring O)", "isotope": "51V", "quadrupole_coupling_size_MHz": 0.815, "highest_NQR_line_MHz": 0.175}, "O1": {"Vzz_1e21_V_per_m2": 2.61, "asymmetry": 0.91, "isotope": "17O", "quadrupole_coupling_size_MHz": 1.62, "highest_NQR_line_MHz": 0.434}, "O2": {"Vzz_1e21_V_per_m2": 0.126, "asymmetry": 0.51, "isotope": "17O", "quadrupole_coupling_size_MHz": 0.078, "highest_NQR_line_MHz": 0.022}, "O3": {"Vzz_1e21_V_per_m2": 1.73, "asymmetry": 0.0, "isotope": "17O", "quadrupole_coupling_size_MHz": 1.07, "highest_NQR_line_MHz": 0.322}, "O4": {"Vzz_1e21_V_per_m2": 0.86, "asymmetry": 0.0, "isotope": "17O", "quadrupole_coupling_size_MHz": 0.53, "highest_NQR_line_MHz": 0.159}}}, "ground_state": {"method": "r²SCAN+U", "program": "dft", "energy_above_hull_meV_per_atom": 54, "magnetic_order": "antiferromagnetic"}, "notes_on_the_results": {"notes": ["By Löwdin's projections, V's d orbitals hold 3.71 electrons, and dxy + dx²−y² − (dxz + dyz)/2 − dz² is 0.00, with z along the axis of Vzz. These counts move charge from anions to cations, so they compare only between sites with like neighbours, and to about 0.03 electron. A positive imbalance makes Vzz more positive, but uneven p orbitals, which aren't counted, often outweigh it.", "Where the asymmetry is near 1, Vzz's sign and axis say little."]}, "run_times": {"this_property": ["r²SCAN+U single point with electric field gradients (32 atoms, 150 k-points, spin-polarised): 27 s on 16 vCPUs (AMD EPYC).", "r²SCAN+U single point (32 atoms, 150 k-points, spin-polarised): 34 s on 16 vCPUs (AMD EPYC).", "Together these used 16 vCPU-minutes."]}}